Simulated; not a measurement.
{"material": "amorphous Al₀.₆Ta₀.₄O₁.₃₈N₀.₃₅ on GaN", "family": "amorphous insulators on GaN and silicon carbide", "design": {"channel": "GaN", "host": "Al", "guest": "Ta", "share": 0.4, "nitrogen": 0.2}, "what": "one cell of amorphous Al₀.₆Ta₀.₄O₁.₃₈N₀.₃₅", "formula": "Al24Ta16N14O55", "method": "Quenched from the melt with the learned potential PET-MAD, which also gave the vibrations, and relaxed with its cell in r²SCAN (our DFT code). The gap with vibrations is from one snapshot, so its difference from the gap at rest is noisy. A gap is at Γ. It passes over one filled level for every 20 anions, and up to as many empty ones that are spread over fewer than ten atoms. The optical permittivity is from r²SCAN in VASP.", "check_against_measurements": {"summary": "Barriers for holes were compared with 18 photoemission values from three groups, mostly of simple oxides on GaN. A change of insulator within one group's values was 0.63 eV off, against 1.03 eV for predicting no change, but among the metal oxides alone it was hardly better than predicting no change. Barriers for electrons failed the same check (1.6 eV off, no better than no change), and oxynitrides, the interface's own dipole and the other properties are unchecked.", "properties": {"barrier for holes": {"bar": "missed, with an error in a change of 0.63 eV, where 0.5 was allowed and predicting no change gives 1.03", "least_change_taken_as_resolved": "0.65 eV"}}, "failed": {"barrier for electrons": "an error in a change of 1.63 eV, against a bar of 0.50 and 1.60 for predicting no change"}}, "known_limit": "Against 12 measured cases on GaN and SiC, ten of this method's conduction edges were within about 0.8 eV, as often high as low. MgO's was about 3 eV too low, and that of an oxide of Al and Ti 1.5 eV too high. So a change in the barrier for electrons between insulators was no better than predicting none.", "caveats": ["By our own rule, a cell is partly crystallised if its cations' strongest Bragg peak is over half a perfect crystal's. Glassy ones have 0.15 to 0.4 of it, and some lie between.", "The hybrid's gaps of these glasses can miss those of real films by about 2 eV either way. Silica's is 9.9 eV against a measured 8.9 (Afanas'ev and Stesmans, 2000), and MgO's barriers on GaN are 2.3 eV for holes and 0.1 for electrons, against a measured 1.2 and 2.8 (Supardan and colleagues, 2019)."], "quench_ps": 13.8, "partly_crystallised": false, "density_g_cm3": 5.508, "optical_permittivity_zz": 3.845, "gap_ev": {"r2scan": 3.427, "hse06": 4.334, "dielectric_dependent_pbe0": 5.179, "dielectric_dependent_pbe0_with_vibrations": 4.904}, "cations": {"Al": {"anions_around": 4.208, "median_bond_angstrom": 1.815}, "Ta": {"anions_around": 5.75, "median_bond_angstrom": 1.993}}, "largest_force_left_ev_angstrom": 0.049, "structure_from_learned_potential": {"lattice_angstrom": [[11.187, 0.0, 0.0], [0.0, 11.187, 0.0], [0.0, 0.0, 11.187]], "sites_fractional": [["Al", 0.71, 0.3707, 0.8761], ["O", 0.0519, 0.3124, 0.7115], ["O", 0.4414, 0.9696, 0.0738], ["Ta", 0.2615, 0.7293, 0.6209], ["Ta", 0.542, 0.6843, 0.2521], ["O", 0.3515, 0.1953, 0.9661], ["N", 0.4855, 0.8606, 0.3092], ["Ta", 0.3908, 0.8231, 0.9824], ["Ta", 0.005, 0.5092, 0.2023], ["O", 0.0571, 0.1897, 0.4993], ["O", 0.2683, 0.9548, 0.9455], ["O", 0.9849, 0.9184, 0.0674], ["N", 0.5498, 0.3488, 0.8821], ["Ta", 0.9939, 0.347, 0.504], ["N", 0.0423, 0.4257, 0.3606], ["Al", 0.7232, 0.4504, 0.1727], ["O", 0.8696, 0.0159, 0.4533], ["Ta", 0.6555, 0.9367, 0.9231], ["O", 0.3233, 0.3229, 0.2545], ["O", 0.8887, 0.8293, 0.2793], ["N", 0.6701, 0.1651, 0.5678], ["O", 0.3195, 0.5733, 0.4831], ["N", 0.2154, 0.1149, 0.7306], ["Ta", 0.1496, 0.5613, 0.4168], ["Al", 0.1677, 0.4507, 0.7223], ["O", 0.4652, 0.5318, 0.2958], ["Al", 0.0091, 0.0725, 0.115], ["O", 0.0331, 0.7832, 0.854], ["N", 0.3315, 0.0675, 0.2431], ["O", 0.706, 0.3148, 0.2604], ["N", 0.4493, 0.7093, 0.1012], ["Ta", 0.4982, 0.8416, 0.4861], ["Al", 0.5396, 0.7004, 0.7592], ["Al", 0.346, 0.4673, 0.2097], ["Ta", 0.6971, 0.1768, 0.1354], ["Al", 0.834, 0.9753, 0.2999], ["Al", 0.4626, 0.3011, 0.0116], ["O", 0.4798, 0.4963, 0.651], ["O", 0.4842, 0.3489, 0.442], ["O", 0.6613, 0.8829, 0.521], ["O", 0.3023, 0.3748, 0.7851], ["Al", 0.496, 0.5706, 0.0207], ["O", 0.6761, 0.6734, 0.6783], ["O", 0.5405, 0.6744, 0.4438], ["Ta", 0.6658, 0.2833, 0.4432], ["Al", 0.3276, 0.0983, 0.6104], ["O", 0.3107, 0.171, 0.4771], ["O", 0.8389, 0.2931, 0.4508], ["O", 0.2203, 0.5442, 0.257], ["Al", 0.7586, 0.7732, 0.5872], ["Al", 0.0232, 0.0664, 0.4138], ["O", 0.4349, 0.1741, 0.7099], ["Al", 0.4515, 0.4439, 0.7937], ["O", 0.4435, 0.746, 0.6387], ["N", 0.8442, 0.5337, 0.2367], ["Al", 0.2947, 0.0728, 0.0652], ["O", 0.4514, 0.9947, 0.5762], ["O", 0.3205, 0.825, 0.4695], ["O", 0.9081, 0.1243, 0.6756], ["O", 0.5573, 0.1627, 0.3641], ["Ta", 0.1087, 0.6496, 0.9121], ["Al", 0.9034, 0.3042, 0.0129], ["O", 0.6649, 0.0967, 0.9826], ["O", 0.4917, 0.5862, 0.8625], ["N", 0.0457, 0.6477, 0.0753], ["O", 0.9028, 0.4585, 0.6081], ["O", 0.6162, 0.552, 0.1206], ["Al", 0.052, 0.1545, 0.731], ["Al", 0.5558, 0.0932, 0.6578], ["N", 0.0292, 0.6614, 0.3185], ["O", 0.8801, 0.1648, 0.0787], ["O", 0.1391, 0.4501, 0.5614], ["O", 0.8497, 0.8779, 0.6547], ["O", 0.1464, 0.1204, 0.0772], ["Al", 0.1857, 0.9735, 0.8141], ["O", 0.8664, 0.3043, 0.8621], ["Al", 0.8457, 0.6756, 0.3372], ["Al", 0.5603, 0.9476, 0.1847], ["O", 0.6468, 0.8694, 0.076], ["Al", 0.9278, 0.4196, 0.7655], ["N", 0.5185, 0.8298, 0.8651], ["Al", 0.3209, 0.2179, 0.8122], ["O", 0.1476, 0.9745, 0.4146], ["O", 0.7524, 0.3617, 0.0408], ["N", 0.6997, 0.0385, 0.23], ["O", 0.1257, 0.694, 0.5291], ["Ta", 0.7931, 0.0315, 0.6127], ["O", 0.969, 0.0591, 0.266], ["O", 0.2692, 0.7098, 0.9346], ["Ta", 0.2772, 0.9218, 0.3212], ["O", 0.8059, 0.8854, 0.8903], ["O", 0.6644, 0.4539, 0.5101], ["O", 0.4003, 0.4472, 0.0604], ["N", 0.2024, 0.8359, 0.2002], ["Ta", 0.0429, 0.7814, 0.187], ["O", 0.5339, 0.227, 0.1289], ["N", 0.0511, 0.5114, 0.83], ["Al", 0.7588, 0.535, 0.6138], ["O", 0.0356, 0.0249, 0.8408], ["O", 0.009, 0.3867, 0.0857], ["Al", 0.9565, 0.9061, 0.9102], ["O", 0.2207, 0.8617, 0.71], ["O", 0.8141, 0.6591, 0.4961], ["O", 0.2429, 0.6007, 0.7259], ["Ta", 0.3951, 0.1994, 0.337], ["O", 0.7648, 0.4756, 0.7708], ["O", 0.6588, 0.0121, 0.7444], ["Ta", 0.4794, 0.511, 0.4872], ["O", 0.698, 0.7137, 0.2795]]}, "structure_after_r2scan": {"lattice_angstrom": [[11.159, 0.042, 0.021], [0.042, 11.196, 0.023], [0.021, 0.023, 11.146]], "sites_fractional": [["Al", 0.7088, 0.3703, 0.8772], ["O", 0.0504, 0.3126, 0.7107], ["O", 0.4441, 0.9699, 0.0726], ["Ta", 0.2594, 0.7295, 0.6214], ["Ta", 0.543, 0.6816, 0.2527], ["O", 0.3518, 0.1956, 0.9662], ["N", 0.4866, 0.8601, 0.3094], ["Ta", 0.3913, 0.8232, 0.9831], ["Ta", 0.011, 0.5068, 0.1994], ["O", 0.0575, 0.1879, 0.4995], ["O", 0.2689, 0.9564, 0.9457], ["O", 0.9859, 0.9178, 0.0664], ["N", 0.5488, 0.3498, 0.8852], ["Ta", 0.9938, 0.3458, 0.5056], ["N", 0.0427, 0.4276, 0.3625], ["Al", 0.7268, 0.4501, 0.1734], ["O", 0.8693, 0.0157, 0.4529], ["Ta", 0.6549, 0.9372, 0.9241], ["O", 0.3206, 0.3229, 0.2525], ["O", 0.8876, 0.8284, 0.2764], ["N", 0.6722, 0.1653, 0.5676], ["O", 0.3175, 0.5774, 0.4859], ["N", 0.2155, 0.117, 0.7304], ["Ta", 0.1476, 0.5636, 0.4188], ["Al", 0.1653, 0.451, 0.724], ["O", 0.4612, 0.5323, 0.2971], ["Al", 0.0093, 0.0712, 0.1143], ["O", 0.0311, 0.7803, 0.8524], ["N", 0.3304, 0.0671, 0.2415], ["O", 0.7066, 0.3154, 0.2614], ["N", 0.4518, 0.7099, 0.1014], ["Ta", 0.4988, 0.841, 0.4876], ["Al", 0.54, 0.7021, 0.7603], ["Al", 0.3442, 0.4674, 0.2101], ["Ta", 0.6964, 0.1769, 0.1345], ["Al", 0.8351, 0.9744, 0.2993], ["Al", 0.4603, 0.3019, 0.0139], ["O", 0.475, 0.4937, 0.6518], ["O", 0.483, 0.3495, 0.4415], ["O", 0.6618, 0.8823, 0.5214], ["O", 0.3006, 0.3761, 0.7871], ["Al", 0.497, 0.5703, 0.021], ["O", 0.6765, 0.6739, 0.6785], ["O", 0.5402, 0.6735, 0.4443], ["Ta", 0.6646, 0.2842, 0.4429], ["Al", 0.3277, 0.0993, 0.6092], ["O", 0.311, 0.1701, 0.474], ["O", 0.8393, 0.2937, 0.4516], ["O", 0.2175, 0.5447, 0.2567], ["Al", 0.7608, 0.7728, 0.5871], ["Al", 0.0227, 0.065, 0.4142], ["O", 0.4348, 0.1761, 0.7078], ["Al", 0.4503, 0.4448, 0.7963], ["O", 0.4426, 0.745, 0.6398], ["N", 0.8498, 0.5342, 0.2317], ["Al", 0.295, 0.0727, 0.0651], ["O", 0.452, 0.9947, 0.5761], ["O", 0.321, 0.8249, 0.4698], ["O", 0.908, 0.1241, 0.6763], ["O", 0.5575, 0.163, 0.366], ["Ta", 0.1114, 0.6483, 0.9068], ["Al", 0.9047, 0.3032, 0.0121], ["O", 0.6608, 0.0982, 0.9831], ["O", 0.4922, 0.5871, 0.8626], ["N", 0.0521, 0.6474, 0.0738], ["O", 0.9013, 0.4584, 0.608], ["O", 0.6155, 0.5491, 0.1236], ["Al", 0.0517, 0.1546, 0.73], ["Al", 0.5561, 0.0937, 0.6564], ["N", 0.0282, 0.6628, 0.3192], ["O", 0.8797, 0.1645, 0.0791], ["O", 0.1383, 0.4523, 0.563], ["O", 0.8523, 0.8762, 0.654], ["O", 0.1457, 0.1207, 0.0755], ["Al", 0.1874, 0.9755, 0.814], ["O", 0.8651, 0.3026, 0.8614], ["Al", 0.8491, 0.6741, 0.3353], ["Al", 0.5621, 0.9464, 0.1844], ["O", 0.6515, 0.8688, 0.0771], ["Al", 0.9248, 0.4191, 0.7652], ["N", 0.5204, 0.8308, 0.865], ["Al", 0.3212, 0.2188, 0.812], ["O", 0.1472, 0.9724, 0.4145], ["O", 0.7539, 0.3624, 0.0408], ["N", 0.7003, 0.0388, 0.2289], ["O", 0.1229, 0.6963, 0.5316], ["Ta", 0.7941, 0.0305, 0.6141], ["O", 0.9701, 0.0576, 0.2657], ["O", 0.2721, 0.7122, 0.9334], ["Ta", 0.2778, 0.9214, 0.3207], ["O", 0.8059, 0.886, 0.8902], ["O", 0.6622, 0.4553, 0.5098], ["O", 0.3979, 0.4496, 0.0605], ["N", 0.205, 0.8369, 0.1979], ["Ta", 0.0454, 0.7802, 0.1858], ["O", 0.5314, 0.2285, 0.1328], ["N", 0.047, 0.5104, 0.8314], ["Al", 0.7578, 0.5357, 0.6133], ["O", 0.036, 0.024, 0.84], ["O", 0.0117, 0.3841, 0.0846], ["Al", 0.957, 0.9051, 0.9089], ["O", 0.2215, 0.8634, 0.7096], ["O", 0.8145, 0.6579, 0.4956], ["O", 0.2363, 0.6039, 0.7326], ["Ta", 0.3954, 0.1989, 0.3333], ["O", 0.7613, 0.4748, 0.7707], ["O", 0.6593, 0.0126, 0.7434], ["Ta", 0.4784, 0.5107, 0.4881], ["O", 0.6994, 0.7082, 0.2798]]}, "run_times": ["r²SCAN and HSE06 on the channel's crystal in our DFT code (4 atoms): 11 s on 16 vCPUs (Intel Xeon).", "melt, quench and vibrations of the glass with PET-MAD, 6 runs (109 atoms): 1,528 to 2,719 s each on 4 vCPUs (AMD EPYC).", "r²SCAN relaxation of the glass in our DFT code, 6 runs (109 atoms): 95 to 395 s each on 16 vCPUs (AMD EPYC).", "levels of the glass in our DFT code, once with HSE06 and twice with dielectric-dependent PBE0, 6 runs (109 atoms): 181 to 647 s each on 16 vCPUs (AMD EPYC, Intel Xeon).", "melt and quench of the insulator on the channel with PET-MAD, 10 runs (299 atoms): 1,351 to 4,237 s each on 16 vCPUs (AMD EPYC).", "r²SCAN relaxation of the stack in our DFT code, 10 runs (389 atoms): 424 to 868 s each on 16 vCPUs (AMD EPYC, Intel Xeon)."]}